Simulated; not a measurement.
{"formula": "BaAl2", "space_group": "Fd-3m", "property": "relaxed structure and formation energy", "method": {"name": "r²SCAN", "program": "dft", "known_error": "On alloys and other crystals with few anions or none in our tests, it missed measured formation enthalpies by 0.05 eV per atom and volumes by 1.5% on average. Its competing phases and elements may have used one too. Put on one zero, their energies agreed within 0.13 meV per atom in nine of ten, but about one magnetic run in fifty ended in another state."}, "notes": ["A learned potential took the relaxation's first steps, and DFT finished it. No distortion of lower symmetry was looked for, except any that an order of spins or orbitals brings, so the crystal may be unstable against one.", "The hull is built from a list of measured and predicted phases of these elements, in the same method. Most of those were relaxed by a learned potential and then loosely by DFT, which in a few left the potential's cell as it was.", "The states at the Fermi level are averaged over about 0.1 eV.", "The formation energy is relative to bcc Ba and fcc Al.", "A real form can lie above another if it is made at high pressure or temperature. DFT can also misrank two forms, as r²SCAN puts rutile above anatase, and hcp Co above bcc."], "values": {"formation_energy_eV_per_atom": -0.237, "energy_above_hull_meV_per_atom": 59, "cohesive_energy_eV_per_atom": 3.31, "band_gap_eV": 0.0, "states_at_fermi_level_per_eV_per_atom": 0.52, "unenhanced_sommerfeld_coefficient_mJ_per_K2_per_mol_of_atoms": 1.23, "density_g_per_cm3": 4.13, "volume_Å3_per_atom": 25.63, "magnetic_order": "none", "dimensions_of_bonding": 3, "is_polar": false, "nearest_neighbours_Å": {"Al–Al": 3.01, "Ba–Al": 3.53}, "neighbours": {"Ba": "12 Al at 3.53 Å and 4 Ba at 3.68 Å", "Al": "6 Al at 3.01 Å and 6 Ba at 3.53 Å [icosahedron]"}, "lowest_mixture_of_other_formulas": [{"formula": "Ba21Al40", "space_group": "P31m", "share_of_atoms": 0.924, "formation_energy_eV_per_atom": -0.298, "structure_is_from": "the Materials Project"}, {"formula": "BaAl4", "space_group": "I4/mmm", "share_of_atoms": 0.076, "formation_energy_eV_per_atom": -0.28, "structure_is_from": "the Materials Project"}], "energy_above_that_mixture_meV_per_atom": 59}, "structure": {"origin_choice": 2, "cell": {"a": 8.505}, "sites": [["Ba", "8a", 0.125, 0.125, 0.125], ["Al", "16d", 0.5, 0.5, 0.5]], "relaxed_in": "r²SCAN", "before_relaxation": {"source": "a calculated one from the Materials Project", "space_group": "Fd-3m", "origin_choice": 2, "cell": {"a": 8.53}, "sites": [["Ba", "8a", 0.125, 0.125, 0.125], ["Al", "16d", 0.5, 0.5, 0.5]]}}, "notes_on_the_results": {"notes": ["Another structure of this formula, one built by analogy with a form of SrAl₂, in space group P4/nmm, lies 54 meV per atom below the crystal. That structure has a formation energy of −0.291 eV per atom and 29.3 Å³ per atom, and is listed with 6 atoms in its primitive cell. On its own mesh of k-points, that structure's gap is zero in r²SCAN.", "The relaxed crystal is itself among the listed phases, one from the Materials Project, and the Materials Project or the COD lists a sample in its space group.", "No moments survive from a start with parallel spins."]}, "run_times": {"relaxation_and_ground_state": ["r²SCAN single point, 4 runs (6 atoms): from 5 s (4×4×4 k-mesh, spin-polarised) to 6 s (6×6×6 k-mesh, spin-polarised, light settings) on 4 vCPUs (AMD EPYC), summing to 22 s.", "r²SCAN relaxation (6 atoms, 6×6×6 k-mesh, 4 steps): 6 s on 4 vCPUs (AMD EPYC).", "r²SCAN single point with band energies (6 atoms, 7×7×7 k-mesh, bands at 68 k-points): 6 s on 4 vCPUs (AMD EPYC).", "Together these used 2.3 vCPU-minutes."]}}